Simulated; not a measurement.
{"title": "NH₃ breaking the Si–Si back bond of (*Si)(*SiH)₂SiH, on Si(110), with one H on each top Si atom", "sort": "cleavage of a back bond", "process": "chemical etching, by neutral molecules or atoms in a vacuum, with no ions, light or solvent", "equation": "(*Si)(*SiH)₂SiH + NH₃(g) → (*SiH)₂SiH(NH₂) + *SiH", "notation": "A star marks an atom that is bound to the rest of the solid, a dot a dangling bond, and (g) one molecule or atom in the gas.", "surface": "Si(110), with one H on each top Si atom.", "molecules": ["NH₃, ammonia"], "series": [{"series": "A molecule breaks one of a surface atom's bonds (the proton's relay: none; the surface: Si(110), with one H on each top Si atom; the site: 1; the bond: to *Si (a back bond); the atom's end groups: H; the atom's bonds to the solid: 3)", "what_changes": "the etchant", "here": "NH₃"}, {"series": "A molecule breaks one of a surface atom's bonds (the etchant: NH₃; the proton's relay: none; the surface: Si(110), with one H on each top Si atom; the site: 1; the atom's end groups: H; the atom's bonds to the solid: 3; the kind of bond: one to the solid)", "what_changes": "the bond", "here": "to *Si (a back bond)"}, {"series": "A molecule breaks one of a surface atom's bonds (the etchant: NH₃; the proton's relay: none; the atom's end groups: H; the atom's bonds to the solid: 3; the kind of bond: one to the solid)", "what_changes": "the surface and its site, and where an atom has unlike bonds the one that breaks", "here": "Si(110), with one H on each top Si atom; site 1; (*Si)(*SiH)₂SiH; bond to *Si (a back bond)"}], "method": {"slab": "The slab was cut from the bulk crystal, with 5 atomic layers and an H-capped back. The lowest layer and its H are held. For this record DFT relaxed all but the 24 held atoms of the slab's 84 (Si₆₀H₂₄), in a periodic cell of 11.53 by 10.87 Å at 90° (1.25 nm²) that is 27.5 Å high. The cell's sides and the held atoms' places were set beforehand, with our DFT code, another plane-wave PAW code.", "dft": "Plane-wave PAW DFT in VASP 6.6.1, with a cutoff of 500 eV, a 2×2 mesh of k-points shifted from Γ by 0.5 and 0.5 of a step, Gaussian smearing of 0.01 eV and a dipole correction. Each gas is one molecule in a box, at the same cutoff. The PAW datasets are VASP's H_GW, N_GW_new and Si, whose projectors are applied in real space on slabs. Structures were converged on r²SCAN+rVV10's own forces, to 0.03 eV/Å unless a doubt says otherwise, by our optimiser, in which a learned potential only chooses the next point. Each energy is then a single point from a fresh start, with its total moment held at a whole number. Where a closed shell on a slab had orbitals that polarise easily, or a narrow gap, a start with opposed moments was tried too, and a triplet if that won, if the gap was narrow or, in r²SCAN+rVV10, if one atom had filled and empty levels close together. A molecule with a small gap was tried at other total moments. Other methods began from r²SCAN+rVV10's moments, and on a slab kept an open shell's total. The lowest state is given, and that search can miss a lower one. The values in HSE06-D3(BJ), rev-vdW-DF2 and RPBE are such single points on r²SCAN+rVV10's structures, and not those methods' own minima or saddles. RPBE has no dispersion term, so can put a state that dispersion binds, as it does a large adsorbed molecule, far too high. Short launches in RPBE start each run, seed its spins, and print the charges of r²SCAN+rVV10's orbitals, which they then hold still. Their energies and forces, of which VASP can warn, aren't used. HSE06's exact exchange is on VASP's coarser grid (PRECFOCK = Fast), which by an estimate puts about 1% of such cases off by 0.02 to 0.05 eV, or over 10% of a small value.", "search": "Paths were searched with the potential PET-MAD (PET-MAD-S 1.6, learned from r²SCAN without spin), with D3(BJ) added. From 1 choice of reacting atoms it relaxed 96 poses with the bonds half made, tried to climb from 2 of them to saddles, and drove the bonds from 10 other starts, and found 12 paths, repeats included. 4 of the lowest paths were then tried in DFT. The record gives one that runs downhill from the gas if there is one, and otherwise the lowest, preferring those without side reactions. Each saddle has a negative curvature in DFT, and was followed down on both sides. A lower path, or another reaction altogether, may exist. Any barrier between the gas and the path's start wasn't searched for in DFT. Beside those counts, a second search from 22 new starts, with another learned potential, offered DFT one further path. The lowest product was also sought by a second search, from new starts.", "clusters": "A value “on a cluster” is the slab's in HSE06-D3(BJ), plus the named method's less HSE06-D3(BJ)'s on H19NSi7, which is cut from each structure around the reacting atoms, with H on its 13 cut bonds. A gas is its own cluster. Those runs are PySCF's, all-electron and scalar-relativistic (X2C), with density fitting and no counterpoise correction. The functionals are in x2c-TZVPPall with added diffuse functions, and the VV10 and rVV10 terms are evaluated on densities that were converged without them. CCSD(T) is on restricted Hartree–Fock orbitals in x2c-TZVPPall, with a frozen core, and without the empty natural orbitals that MP2 and HSE06 hardly fill. MP2 adds those orbitals and the step to x2c-QZVPPall with diffuse functions, without extrapolating. Whatever the cluster leaves out, such as most of a molecule's binding by dispersion, stays the hybrid's. As a test of the cut, the change from r²SCAN+rVV10 to HSE06-D3(BJ) in the barrier differs by 0.03 eV between cluster and slab, or 2% of that value. In six steps of deposition, ωB97M-V's values on a cluster lay a mean 0.07 eV (6%) from its values on the whole slab in our DFT code, mostly binding more, and 0.19 eV (25%) for one adsorption.", "zero_point_terms": "They are harmonic, from the vibrations of 14 atoms at and around the reacting bonds, with all the others held. DFT's are from central differences of 0.03 Å, which soften the turning of an X–H, so that a free H₂'s or HF's reads up to about 200i cm⁻¹. "}, "known_errors": ["Where 17 saddles from the same search were set against experiments, mostly for small molecules on silicon and metals, r²SCAN+rVV10's energy from the gas was off by 0.38 eV on average (70% of their mean size), and too low in 16. Against seven measured activation energies of eliminations from silanes, halodisilanes and germanes in the gas, r²SCAN+rVV10 with zero-point terms was off by 0.18 eV on average (8%), and missed our mark on the changes between like reactions (0.28 eV off, or about 100% of their mean size). On those molecules ωB97M-V (7%) and CCSD(T) (5%) met our marks. The highest step of one atom's removal didn't predict the measured activation energies of eight whole etches of Si and SiO₂, and missed our mark. Three of those, all by halogens or their atoms, had a stage for which no path to a stable product was found, and the other five were off by 0.8 eV on average (about 80%). These checks, and any counts of repeated searches, are from calculations in our DFT code, another code. The quickest 26 of 28 steps that were searched afresh in both codes had the same sort of outcome, though in one a search found only a part of the path. Their r²SCAN+rVV10 barriers and other energies differed by a mean 0.018 eV (under 2%), and by at most 0.05 eV but for two reaction energies (0.13 and 0.28 eV), whose searches probably found different products. The other 2 weren't compared.", "In a random 44 steps with a whole barrier, a harder search from another seed moved that by a mean 0.04 eV (3%), and lowered no highest saddle by over 0.05 eV, but in two it found only a barrier 0.3 or 0.5 eV (5 or 48%) higher. Of eight with a partial or stray path, it lowered one by 1.05 eV (75% of those barriers' mean). Of 11 with no barrier, it gave a saddle in one. ", "Energies are electronic ones, extrapolated to no smearing, with no zero-point, thermal or entropy terms and no spin–orbit coupling. They hold for this slab and coverage, and the slab's size wasn't varied for this case."], "reacting_bonds": {"mechanism_searched": "The reacting Si atom gains NH₂, and the Si atom from which it parts gains H.", "site_and_mechanism": "directly", "bonds_to_form": ["Si49–N85", "Si46–H86"], "bonds_to_break": ["N85–H86", "Si49–Si46"]}, "outcome": "Three saddles were found on the path.", "values": [{"quantity": "barrier", "definition": "The energy of saddle 3 less that of the path's start. It's the path's largest rise from a minimum to a later saddle.", "eV": {"r²SCAN+rVV10": 1.11, "CCSD(T) on a cluster": 1.35, "HSE06-D3(BJ)": 1.2, "rev-vdW-DF2": 1.06, "RPBE": 1.37, "ωB97M-V on a cluster": 1.3}, "agreement": "The slab's 3 methods with dispersion span 0.14 eV, or 13% of r²SCAN+rVV10's value.", "zero_point_term_to_add_eV": {"r²SCAN+rVV10": -0.06}}, {"quantity": "saddle's energy from the gas", "definition": "The energy of saddle 3 less that of the reactants apart. It's negative where the saddle lies below the gas's level.", "eV": {"r²SCAN+rVV10": 0.97, "CCSD(T) on a cluster": 1.22, "HSE06-D3(BJ)": 1.06, "rev-vdW-DF2": 0.91, "RPBE": 1.42, "ωB97M-V on a cluster": 1.15}, "agreement": "The slab's 3 methods with dispersion agree on the sign, and span 0.15 eV, or 15% of r²SCAN+rVV10's value. RPBE, without dispersion, has the same sign as r²SCAN+rVV10.", "zero_point_term_to_add_eV": {"r²SCAN+rVV10": -0.05}}, {"quantity": "reverse barrier", "definition": "The energy of saddle 3 less that of the path's end. It's the largest such rise on the way back from the path's end.", "eV": {"r²SCAN+rVV10": 0.76, "CCSD(T) on a cluster": 0.97, "HSE06-D3(BJ)": 0.74, "rev-vdW-DF2": 0.69, "RPBE": 0.8, "ωB97M-V on a cluster": 0.99}, "agreement": "The slab's 3 methods with dispersion span 0.07 eV, or 9% of r²SCAN+rVV10's value.", "zero_point_term_to_add_eV": {"r²SCAN+rVV10": 0.0}}, {"quantity": "largest rise", "definition": "Each method's own largest rise from one state to a later one, between the reactants and the products, among the states that it calculated. In r²SCAN+rVV10 it's from the path's start to saddle 3.", "eV": {"r²SCAN+rVV10": 1.11, "CCSD(T) on a cluster": 1.35, "HSE06-D3(BJ)": 1.2, "rev-vdW-DF2": 1.06, "RPBE": 1.42, "ωB97M-V on a cluster": 1.3}, "agreement": "The slab's 3 methods with dispersion span 0.14 eV, or 13% of r²SCAN+rVV10's value.", "zero_point_term_to_add_eV": {"r²SCAN+rVV10": -0.06}}, {"quantity": "adsorption energy", "definition": "The energy of the path's start less that of the reactants apart. It's negative where the gas binds, before it reacts. Only places near the reacting sites were searched.", "eV": {"r²SCAN+rVV10": -0.14, "CCSD(T) on a cluster": -0.13, "HSE06-D3(BJ)": -0.14, "rev-vdW-DF2": -0.14, "RPBE": 0.04, "ωB97M-V on a cluster": -0.15}, "agreement": "The slab's 3 methods with dispersion agree on the sign, and span 0.00 eV, or 0% of r²SCAN+rVV10's value. RPBE, without dispersion, has the opposite sign to r²SCAN+rVV10.", "zero_point_term_to_add_eV": {"r²SCAN+rVV10": 0.02}}, {"quantity": "reaction energy", "definition": "The energy of the path's end less that of the reactants apart. It's negative where the step releases energy. The product is the minimum in which this path ends, and may not be the lowest.", "eV": {"r²SCAN+rVV10": 0.21, "CCSD(T) on a cluster": 0.25, "HSE06-D3(BJ)": 0.32, "rev-vdW-DF2": 0.22, "RPBE": 0.61, "ωB97M-V on a cluster": 0.16}, "agreement": "The slab's 3 methods with dispersion agree on the sign, and span 0.11 eV, or 52% of r²SCAN+rVV10's value. RPBE, without dispersion, has the same sign as r²SCAN+rVV10.", "zero_point_term_to_add_eV": {"r²SCAN+rVV10": -0.04}}, {"quantity": "reaction energy to the lowest product found", "definition": "The same equation's energy, to the lowest product of a separate search over sites and conformers, which a learned potential proposed and DFT relaxed. No path to that product was calculated. This case's series take this value. Its route or site: directly. In it Si46 is bonded to H86, Si28, Si37 and Si39; Si49 is bonded to H73, N85, Si56 and Si58; N85 is bonded to H88, H87 and Si49; H86 is bonded to Si46.", "eV": {"r²SCAN+rVV10": 0.16, "HSE06-D3(BJ)": 0.28, "rev-vdW-DF2": 0.18, "RPBE": 0.58}, "agreement": "The slab's 3 methods with dispersion agree on the sign, and span 0.12 eV, or 75% of r²SCAN+rVV10's value. RPBE, without dispersion, has the same sign as r²SCAN+rVV10."}], "rate_constants": {"about": "log₁₀ of rates in s⁻¹ over one saddle at one site, by harmonic transition-state theory. Each takes its method's energies, and r²SCAN+rVV10's quantum vibrations of the atoms that the zero-point terms cover, with those under 50 cm⁻¹ raised to that. The spread is that of the methods with dispersion. It isn't the whole error, since tunnelling, other paths, anharmonic motion and the other atoms' entropy are left out. None is given where a barrier is too low for the theory, or from a molecule that the method binds by under 3kT. They haven't been checked against measurements, and aren't rates of growth or etching.", "tables": [{"of": "From the gas over saddle 3. It's for a free site and an ideal gas at 1 Torr, and holds while adsorbed molecules mostly desorb again. None is given where they would mostly fill the site.", "rates": [{"celsius": 25, "log10_per_second": {"r²SCAN+rVV10": -13.1, "CCSD(T) on a cluster": -17.3, "HSE06-D3(BJ)": -14.7, "rev-vdW-DF2": -12.2, "RPBE": -20.7, "ωB97M-V on a cluster": -16.2}, "spread_in_decades": 5.1}, {"celsius": 250, "log10_per_second": {"r²SCAN+rVV10": -6.5, "CCSD(T) on a cluster": -8.9, "HSE06-D3(BJ)": -7.4, "rev-vdW-DF2": -6.0, "RPBE": -10.9, "ωB97M-V on a cluster": -8.3}, "spread_in_decades": 2.9}, {"celsius": 600, "log10_per_second": {"r²SCAN+rVV10": -2.9, "CCSD(T) on a cluster": -4.3, "HSE06-D3(BJ)": -3.4, "rev-vdW-DF2": -2.6, "RPBE": -5.5, "ωB97M-V on a cluster": -3.9}, "spread_in_decades": 1.7}]}, {"of": "From the path's start over saddle 3. The molecule can desorb instead, so this doesn't rank gases by how readily they react.", "rates": [{"celsius": 25, "log10_per_second": {"r²SCAN+rVV10": -7.5, "CCSD(T) on a cluster": -11.6, "HSE06-D3(BJ)": -9.1, "rev-vdW-DF2": -6.6, "RPBE": null, "ωB97M-V on a cluster": -10.7}, "spread_in_decades": 5.0}]}, {"of": "Backwards from the path's end over saddle 3.", "rates": [{"celsius": 25, "log10_per_second": {"r²SCAN+rVV10": -1.0, "CCSD(T) on a cluster": -4.6, "HSE06-D3(BJ)": -0.6, "rev-vdW-DF2": 0.1, "RPBE": -1.8, "ωB97M-V on a cluster": -4.9}, "spread_in_decades": 5.0}, {"celsius": 250, "log10_per_second": {"r²SCAN+rVV10": 4.4, "CCSD(T) on a cluster": 2.3, "HSE06-D3(BJ)": 4.6, "rev-vdW-DF2": 5.0, "RPBE": 3.9, "ωB97M-V on a cluster": 2.1}, "spread_in_decades": 2.9}, {"celsius": 600, "log10_per_second": {"r²SCAN+rVV10": 7.2, "CCSD(T) on a cluster": 6.0, "HSE06-D3(BJ)": 7.3, "rev-vdW-DF2": 7.6, "RPBE": 6.9, "ωB97M-V on a cluster": 5.8}, "spread_in_decades": 1.8}]}]}, "states": {"about": "All of these are r²SCAN+rVV10's, unless a key names another method. An atom's number is its place in the cell, and a bonded neighbour is any atom within about 1.3 times the sum of the covalent radii, which at a saddle can be a mere contact. Energies count from the surface before the step, with any arriving gas far away. An imaginary wavenumber is from DFT's curvature along a direction that the optimiser's model gave, so its size is roughly a lower limit. Stiff vibrations are the harmonic ones above 1300 cm⁻¹, of the atoms around the reacting bonds alone. A slab's gap and edges are those of the whole thin slab at its k-points, surface states and underside included, so they aren't the material's own. Those points omit Γ, so they can overstate even the slab's gap, and serve only to compare states. Where a molecule has no bound empty level, its LUMO is a state of its box. The dipole is the whole cell's, and is positive where its positive end is on top. Bader's charges are left out where their basins were doubtful, and on a slab with covalent bonds between like atoms, where their signs can mislead. Hirshfeld's are on another scale, and are usually several times smaller. ", "in_order": [{"state": "the surface before the step", "is": "a minimum", "lengths_Å": {"Si49–Si46": 2.35}, "stiff_vibrations_per_cm": [2145, 2146, 2150], "bonded_neighbours_Å": {"Si46": "Si49 2.35, Si28 2.35, Si37 2.35, Si39 2.35", "Si49": "H73 1.49, Si56 2.34, Si58 2.34, Si46 2.35"}, "hirshfeld_charges_e": {"Si46": 0.0, "Si49": 0.07}, "gap_eV": {"r²SCAN+rVV10": 2.07, "HSE06-D3(BJ)": 2.51}, "band_edges_from_the_vacuum_eV": {"r²SCAN+rVV10": {"highest_filled": -5.31, "lowest_empty": -3.23}, "HSE06-D3(BJ)": {"highest_filled": -5.54, "lowest_empty": -3.03}}, "dipole_e_Å": 0.0}, {"state": "the arriving gas", "is": "a molecule of NH₃", "lengths_Å": {"N85–H86": 1.01}, "stiff_vibrations_per_cm": [1663, 1665, 3449, 3570, 3574], "bonded_neighbours_Å": {"N85": "H87 1.01, H86 1.01, H88 1.01", "H86": "N85 1.01"}, "hirshfeld_charges_e": {"N85": -0.3, "H86": 0.1}, "homo_lumo_gap_eV": {"r²SCAN+rVV10": 6.21, "HSE06-D3(BJ)": 6.75}}, {"state": "the path's start", "is": "a minimum", "energy_eV": -0.14, "lengths_Å": {"Si49–N85": 3.76, "Si46–H86": 5.56, "N85–H86": 1.01, "Si49–Si46": 2.35}, "stiff_vibrations_per_cm": [1655, 1656, 2141, 2159, 2175, 3440, 3564, 3566], "bonded_neighbours_Å": {"Si46": "Si28 2.35, Si49 2.35, Si37 2.35, Si39 2.35", "Si49": "H73 1.49, Si58 2.34, Si56 2.34, Si46 2.35", "N85": "H87 1.01, H86 1.01, H88 1.01", "H86": "N85 1.01"}, "hirshfeld_charges_e": {"Si46": 0.0, "Si49": 0.07, "N85": -0.27, "H86": 0.1}, "gap_eV": {"r²SCAN+rVV10": 2.07, "HSE06-D3(BJ)": 2.51}, "dipole_e_Å": 0.31}, {"state": "saddle 1", "is": "a saddle", "energy_eV": 0.87, "lengths_Å": {"Si49–N85": 2.06, "Si46–H86": 3.39, "N85–H86": 1.02, "Si49–Si46": 2.52}, "angles_deg": {"H86–N85–Si49": 109, "Si46–Si49–N85": 88, "N85–H86–Si46": 70, "Si49–Si46–H86": 49}, "stiff_vibrations_per_cm": [1608, 1623, 1869, 2123, 2135, 3338, 3439, 3497], "bonded_neighbours_Å": {"Si46": "Si39 2.36, Si37 2.38, Si28 2.39, Si49 2.52", "Si49": "H73 1.54, N85 2.06, Si56 2.35, Si58 2.36, Si46 2.52", "N85": "H87 1.02, H88 1.02, H86 1.02, Si49 2.06", "H86": "N85 1.02"}, "hirshfeld_charges_e": {"Si46": -0.01, "Si49": 0.1, "N85": -0.15, "H86": 0.13}, "gap_eV": {"r²SCAN+rVV10": 1.89, "HSE06-D3(BJ)": 2.32}, "dipole_e_Å": 0.28}, {"state": "intermediate 1", "is": "a minimum", "energy_eV": 0.77, "lengths_Å": {"Si49–N85": 1.95, "Si46–H86": 3.05, "N85–H86": 1.03, "Si49–Si46": 2.74}}, {"state": "saddle 2", "is": "a saddle", "energy_eV": 0.88, "lengths_Å": {"Si49–N85": 1.9, "Si46–H86": 2.38, "N85–H86": 1.04, "Si49–Si46": 3.4}, "angles_deg": {"H86–N85–Si49": 105, "Si46–Si49–N85": 69, "N85–H86–Si46": 140, "Si49–Si46–H86": 45}, "stiff_vibrations_per_cm": [1561, 1596, 2091, 2112, 2116, 3067, 3395, 3474], "bonded_neighbours_Å": {"Si46": "Si28 2.34, Si37 2.36, Si39 2.37", "Si49": "H73 1.50, N85 1.90, Si56 2.34, Si58 2.34", "N85": "H87 1.02, H88 1.02, H86 1.04, Si49 1.90", "H86": "N85 1.04"}, "hirshfeld_charges_e": {"Si46": -0.1, "Si49": 0.18, "N85": -0.12, "H86": 0.09}, "gap_eV": {"r²SCAN+rVV10": 1.84, "HSE06-D3(BJ)": 2.25}, "dipole_e_Å": 0.51}, {"state": "intermediate 2", "is": "a minimum", "energy_eV": 0.87, "lengths_Å": {"Si49–N85": 1.88, "Si46–H86": 2.24, "N85–H86": 1.06, "Si49–Si46": 3.55}}, {"state": "saddle 3", "is": "a saddle", "energy_eV": 0.97, "lengths_Å": {"Si49–N85": 1.81, "Si46–H86": 1.82, "N85–H86": 1.3, "Si49–Si46": 3.75}, "angles_deg": {"H86–N85–Si49": 95, "Si46–Si49–N85": 56, "N85–H86–Si46": 179, "Si49–Si46–H86": 28}, "imaginary_wavenumber_per_cm": 1013, "stiff_vibrations_per_cm": [1556, 2134, 2134, 2178, 3422, 3512], "bonded_neighbours_Å": {"Si46": "H86 1.82, Si37 2.35, Si39 2.35, Si28 2.35", "Si49": "H73 1.49, N85 1.81, Si58 2.36, Si56 2.36", "N85": "H88 1.02, H87 1.02, H86 1.30, Si49 1.81", "H86": "N85 1.30, Si46 1.82"}, "hirshfeld_charges_e": {"Si46": -0.06, "Si49": 0.22, "N85": -0.18, "H86": 0.01}, "gap_eV": {"r²SCAN+rVV10": 1.98, "HSE06-D3(BJ)": 2.42}, "dipole_e_Å": 0.33}, {"state": "the path's end", "is": "a minimum", "energy_eV": 0.21, "lengths_Å": {"Si49–N85": 1.72, "Si46–H86": 1.49, "N85–H86": 2.55, "Si49–Si46": 4.01}, "stiff_vibrations_per_cm": [1558, 2104, 2133, 2136, 2200, 3531, 3623], "bonded_neighbours_Å": {"Si46": "H86 1.49, Si28 2.33, Si37 2.34, Si39 2.34", "Si49": "H73 1.50, N85 1.72, Si58 2.37, Si56 2.37", "N85": "H87 1.01, H88 1.01, Si49 1.72", "H86": "Si46 1.49"}, "hirshfeld_charges_e": {"Si46": 0.06, "Si49": 0.22, "N85": -0.3, "H86": -0.08}, "gap_eV": {"r²SCAN+rVV10": 2.12, "HSE06-D3(BJ)": 2.56}, "dipole_e_Å": 0.09}]}, "structures": {"about": "Positions in Å of the reacting groups and the atoms that hold them, with the vacuum along +z. The minima and saddles are r²SCAN+rVV10's. The slab is periodic in its plane, so two bonded atoms may be printed a cell apart.", "the path's start": "Si28 5.76 4.08 11.04; Si37 3.84 1.37 12.96; Si39 7.68 1.36 12.96; Si46 5.76 2.73 12.96; Si49 5.77 4.08 14.88; Si56 3.85 5.43 14.91; Si58 7.69 5.43 14.87; H73 5.81 3.18 16.06; N85 3.89 4.16 18.13; H86 4.67 3.55 18.35; H87 3.82 4.84 18.88; H88 3.05 3.59 18.19", "saddle 1": "Si28 5.77 4.06 11.12; Si37 3.86 1.36 13.00; Si39 7.65 1.39 12.98; Si46 5.76 2.80 13.15; Si49 5.79 4.22 15.23; Si56 3.84 5.50 14.91; Si58 7.70 5.53 14.77; H73 6.20 4.49 16.68; N85 5.01 2.61 16.25; H86 5.76 1.95 16.44; H87 4.70 2.98 17.15; H88 4.24 2.08 15.84", "saddle 2": "Si28 5.77 4.04 11.07; Si37 3.93 1.41 12.94; Si39 7.61 1.41 12.93; Si46 5.77 2.89 13.11; Si49 5.76 4.91 15.84; Si56 3.71 5.61 14.96; Si58 7.82 5.60 14.96; H73 5.76 5.40 17.26; N85 5.78 3.09 16.35; H86 5.94 2.57 15.46; H87 6.53 2.86 17.01; H88 4.89 2.77 16.73", "saddle 3": "Si28 5.77 4.05 11.08; Si37 3.89 1.36 12.92; Si39 7.65 1.36 12.92; Si46 5.77 2.76 13.04; Si49 5.77 5.07 15.99; Si56 3.72 5.67 14.99; Si58 7.82 5.67 14.99; H73 5.77 5.58 17.39; N85 5.77 3.26 16.12; H86 5.77 3.07 14.83; H87 6.60 2.82 16.50; H88 4.94 2.82 16.51", "the path's end": "Si28 5.77 4.08 11.00; Si37 3.84 1.35 12.95; Si39 7.69 1.35 12.95; Si46 5.77 2.69 12.87; Si49 5.77 5.04 16.13; Si56 3.75 5.63 15.03; Si58 7.79 5.63 15.03; H73 5.77 5.98 17.29; N85 5.77 3.38 16.58; H86 5.77 3.60 14.04; H87 6.60 2.94 16.95; H88 4.93 2.94 16.95"}, "run_times": ["search for the step's paths with the learned potential PET-MAD and D3(BJ) (88 atoms): 2,273 s on 16 vCPUs (AMD EPYC).", "starts for a second search with the learned potential PET-MAD and D3(BJ) (88 atoms): 240 s on 8 vCPUs (AMD EPYC).", "searches for saddles and their ends with a learned potential, and not DFT (88 atoms): 82 s on one shared H100.", "single points on a second search's paths with the learned potential PET-MAD and D3(BJ) (88 atoms): 37 s on 4 vCPUs (AMD EPYC).", "search for the lowest product with the learned potential PET-MAD and D3(BJ) (88 atoms): 233 s on 16 vCPUs (AMD EPYC).", "first guesses at the step's saddles with the learned potential PET-MAD and D3(BJ) (88 atoms): 340 s on 16 vCPUs (AMD EPYC).", "relaxations with a learned potential, and not DFT (88 atoms): 24 s on one shared H100.", "checks of the proposed structures with the learned potential PET-MAD and D3(BJ) (88 atoms): 14 s on 8 vCPUs (AMD EPYC).", "single points of a molecule or a capped cluster in HSE06-D3(BJ), ωB97M-V, r²SCAN+rVV10, in a triple-zeta basis, in PySCF, 7 runs (4 to 27 atoms): 16 to 276 s each on 8 vCPUs (AMD EPYC, Intel Xeon).", "CCSD(T) of a molecule or a capped cluster in a triple-zeta basis, with MP2 in a quadruple-zeta one, in PySCF, 6 runs (23 to 27 atoms): 494 to 1,044 s each on 16 vCPUs (AMD EPYC, Intel Xeon).", "CCSD(T) of a molecule or a capped cluster in a triple-zeta basis, with MP2 in a quadruple-zeta one, in PySCF (4 atoms): 10 s on 8 vCPUs (AMD EPYC)."]}